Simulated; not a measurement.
{"formula": "Sr3Ca2", "space_group": "R-3m", "property": "a calculation that gave no result", "of": {"calculation": "magnetocrystalline anisotropy", "settings": {"functional": "r2SCAN", "self-consistent": false}}, "method": {"name": "magnetocrystalline anisotropy, for the crystal as relaxed in r²SCAN", "program": "dft"}, "caution": "The crystal's structure or ground state is in some doubt; see the notes after the results.", "structure": {"cell": {"a": 4.152, "c": 51.553}, "sites": [["Sr", "3a", 0, 0, 0], ["Sr", "6c", 0, 0, 0.2018], ["Ca", "6c", 0, 0, 0.3992]], "relaxed_in": "r²SCAN", "starting_structure": "a calculated one from the Alexandria database"}, "ground_state": {"method": "r²SCAN", "program": "dft", "energy_above_hull_meV_per_atom": 21, "magnetic_order": "antiferromagnetic"}, "notes_on_the_results": {"notes": ["The anisotropy is not settled, since the spins' response to spin–orbit coupling could not be solved.", "The remaining notes are on the crystal's structure and ground state.", "Only some starts reach its moments, and DFT often gives such a metal moments that the real one lacks, so this one's may not be real."]}, "run_times": {"this_calculation": ["r²SCAN single point with force-theorem magnetic anisotropy, stopped by an error (10 atoms, 100 k-points, spin-polarised): 3.5 min on 16 vCPUs (AMD EPYC)."]}}